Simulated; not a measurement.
{"formula": "CuCoP2O7", "space_group": "P1", "property": "Bader charges", "method": {"name": "r²SCAN+U (U = 2.3 eV on Co), with Bader's analysis of the density", "program": "our DFT code", "known_error": "In our tests on over 100 crystals, our DFT code's and VASP's mean charges of an element differed by 0.01 e in the median, and by about 0.3 e at most, in perchlorates, where our DFT code's match a calculation with all the electrons."}, "notes": ["Sites are numbered by element in the order of the structure's list, and are given only where an element's atoms differ by 0.05 e or more.", "A Bader charge is not an oxidation state: in a salt it's usually smaller, and in an alloy it also counts how the atoms share the space.", "Our own script averages the atoms' charges, and gives any maximum of the density on a bond between two like atoms of a non-metal or metalloid to those atoms.", "The remaining notes are on the crystal's structure and ground state.", "r²SCAN binds monovalent Cu in oxides too weakly against divalent Cu and the metal, by about 0.1 eV for each Cu atom in our test against measurement. So it makes Cu₂O unstable against CuO and Cu, though the real one is stable.", "r²SCAN+U can choose the wrong magnetic order, or give one to a crystal that really has none.", "With a U, an order of the d orbitals can distort a crystal far more than it really does."], "caution": "The crystal's structure or ground state is in some doubt; see the notes after the results.", "structure": {"cell": {"a": 4.555, "b": 5.231, "c": 5.411, "alpha": 101.29, "beta": 100.87, "gamma": 101.12}, "sites": [["Cu", "1a", 0, 0, 0], ["Co", "1a", 0.9897, 0.6456, 0.4066], ["P", "1a", 0.4231, 0.5123, 0.895], ["P", "1a", 0.6038, 0.1, 0.4763], ["O", "1a", 0.2399, 0.6717, 0.7521], ["O", "1a", 0.243, 0.3541, 0.0467], ["O", "1a", 0.2905, 0.9322, 0.3093], ["O", "1a", 0.5323, 0.3089, 0.6952], ["O", "1a", 0.7277, 0.6955, 0.0681], ["O", "1a", 0.7874, 0.932, 0.6183], ["O", "1a", 0.7883, 0.2535, 0.3249]], "relaxed_in": "r²SCAN+U (U = 2.3 eV on Co)", "starting_structure": "a calculated one from the Materials Project"}, "values": {"mean_charges_e": {"Cu": 1.33, "Co": 1.49, "P": 3.9, "O": -1.52}, "charges_of_unlike_sites_e": {"O1": -1.53, "O2": -1.48, "O3": -1.49, "O4": -1.64, "O5": -1.48, "O6": -1.49, "O7": -1.52}, "mean_basin_volumes_Å3": {"Cu": 10.0, "Co": 10.1, "P": 2.7, "O": 13.6}}, "ground_state": {"method": "r²SCAN+U", "program": "our DFT code", "energy_above_hull_meV_per_atom": 25, "magnetic_order": "antiferromagnetic"}, "notes_on_the_results": {"notes": ["The remaining notes are on the crystal's structure and ground state.", "The crystal's relaxation began in space group C2 with 11 atoms in the primitive cell, and didn't keep that symmetry.", "The crystal lies 25 meV per atom above another structure of this formula, one built by analogy with a form of ZnCoP₂O₇, in space group P2_1/c.", "The crystal has moments on Cu, which has no U, and in our tests on such compounds the gap in r²SCAN+U was typically a third of HSE06's."]}, "run_times": {"this_property": ["Our DFT code, r²SCAN+U single point with Bader charges (22 atoms, 168 k-points, spin-polarised): 77 s on 16 vCPUs (AMD EPYC)."]}}